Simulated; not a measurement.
{"formula": "AgCoF6", "space_group": "P-1", "property": "surface energy and band edges", "of": {"face": "(2 1 2)", "termination": "0.5 F (out of 3 F), with F (out of 3 F) at 1.27 Å, half a plane of AgCo at 1.49 Å, half a plane of F at 1.72 Å, half a plane of F at 3.00 Å, half a plane of AgCo at 3.22 Å, 2 F (out of 3 F) at 3.45 Å, 2.5 F (out of 3 F) at 4.73 Å and AgCo at 4.95 Å beneath it as cut"}, "method": {"name": "r²SCAN+U+rVV10 (U = 2.3 eV on Co) on a slab", "program": "dft"}, "notes": ["The cut isn't flat, but goes round some atoms.", "The cut breaks 6.9 Co–F (1.99 Å) and 3.4 Ag–F (2.48 Å) bonds per nm², for the two new faces together.", "In the slab's middle, the orbitals that have a U started from the crystal's own filling. Near its faces they went on from a thinner slab's, which had started from that too. The free atoms were slightly shaken. The outer ions' other fillings weren't searched, and one may lie lower.", "The slab is bare and stoichiometric. A learned potential (PET-OMat) chose its cut and starting positions, from which r²SCAN+U+rVV10 relaxed it, with its middle held.", "The remaining notes are on the crystal's structure and ground state.", "In our tests on five chlorides and bromides, the gap in r²SCAN with a U was up to 1.5 eV too narrow. We have tested no fluoride, whose gap may be several eV too narrow.", "r²SCAN+U+rVV10 can choose the wrong magnetic order, or give one to a crystal that really has none."], "caution": "Some of these results are doubtful; see the notes after them.", "structure": {"cell": {"a": 4.846, "b": 4.898, "c": 5.343, "alpha": 64.71, "beta": 89.09, "gamma": 63.6}, "sites": [["Ag", "1a", 0, 0, 0], ["Co", "1f", 0.5, 0, 0.5], ["F", "2i", 0.1056, 0.1456, 0.2536], ["F", "2i", 0.2424, 0.1749, 0.7477], ["F", "2i", 0.456, 0.4161, 0.2861]], "relaxed_in": "r²SCAN+U+rVV10 (U = 2.3 eV on Co)", "starting_structure": "a calculated one, made by putting other elements into a structure from the Materials Project or the Crystallography Open Database and relaxing it with the learned potential PET-OMat", "slab": {"atoms": 160, "thickness_A": 17.3, "surface_cell": {"a": 7.16, "b": 16.21, "gamma": 88.7}}}, "values": {"surface_energy_J_per_m2": null, "ionisation_energy_eV": null, "electron_affinity_eV": null}, "ground_state": {"method": "r²SCAN+U+rVV10", "program": "dft", "energy_above_hull_meV_per_atom": 14, "magnetic_order": "antiferromagnetic"}, "notes_on_the_results": {"notes": ["More than 3.5 Å below the face, neighbouring atoms move 0.5 Å against each other as the slab relaxes, so it may no longer be a piece of this crystal. So its figures are unreliable, and none is given as a value."], "on_the_method": {"known_error": "None applies, since it gives no value."}}, "run_times": {"this_property": ["The learned potential PET-OMat, first guess at the structure, which DFT may not use (16 atoms): 11 s on 4 vCPUs (AMD EPYC).", "The learned potential PET-OMat, screening and relaxations of candidate slabs, 6 runs: from 8 s (at most 96 atoms) to 8.5 min (at most 96 atoms, 13 faces) on 16 vCPUs, summing to 19 min.", "r²SCAN+U+rVV10 relaxation in a fixed cell, 10 runs (spin-polarised): from 47 s (16 atoms, 160 k-points, 5 steps) to 16 min (160 atoms, 8 k-points, cell with vacuum, 7 steps) on 16 vCPUs (AMD EPYC), summing to 64 min.", "r²SCAN+U+rVV10 relaxation in a fixed cell (160 atoms, 8 k-points, spin-polarised, cell with vacuum, 7 steps): 8.0 min on 32 vCPUs (AMD EPYC).", "r²SCAN+U+rVV10 single point, 13 runs (spin-polarised): from 12 s (16 atoms, 160 k-points) to 8.1 min (160 atoms, 8 k-points, cell with vacuum) on 16 vCPUs (AMD EPYC), summing to 35 min.", "r²SCAN+U+rVV10 single point with band energies, 6 runs (spin-polarised): from 9 s (16 atoms, 40 k-points, bands at 1 k-point) to 18 min (160 atoms, 8 k-points, bands at 17 k-points, cell with vacuum) on 16 vCPUs (AMD EPYC), summing to 52 min.", "HSE06 single point with band energies (16 atoms, 40 k-points, bands at 5 k-points, spin-polarised): 35 s on 16 vCPUs (AMD EPYC).", "HSE06 single point, unfinished (48 atoms, 9 k-points, spin-polarised, cell with vacuum): 20 h on 16 vCPUs (AMD EPYC).", "HSE06 single point, with its SCF unconverged (112 atoms, 6 k-points, spin-polarised, cell with vacuum): 1.8 h on 32 vCPUs (Intel Xeon).", "HSE06 single point, out of memory (112 atoms, 6 k-points, spin-polarised, cell with vacuum): 78 s on 16 vCPUs (AMD EPYC).", "Together these used 428 vCPU-hours.", "These runs were for 4 cuts of its faces together."]}}